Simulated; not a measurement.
{"formula": "CdAs2", "space_group": "P4_12_12", "property": "band gap", "method": {"name": "HSE06, without phonons or spin–orbit coupling, but for the values that name the coupling", "program": "dft", "known_error": "In our tests on 150 semiconductors to which it gave 1 to 4 eV, HSE06 missed the measured gap by 0.3 eV on average, and was up to about 1 eV too narrow in ionic ones."}, "notes": ["HSE06's band edges were sought on its k-mesh, at points where the ground state's bands lie at or near their edges, and where its own levels pointed to a narrower gap. So a place that symmetry doesn't fix is usually taken from those bands, and is only rough.", "Coordinates of k are in the reciprocal axes of the conventional cell."], "caution": "The crystal's structure or ground state is in some doubt; see the notes after the results.", "structure": {"cell": {"a": 5.607, "c": 20.621}, "sites": [["Cd", "8b", 0.1271, 0.3559, 0.299], ["As", "8b", 0.0069, 0.0255, 0.1269], ["As", "8b", 0.1844, 0.7104, 0.0605]], "relaxed_in": "r²SCAN+rVV10", "starting_structure": "a guess, made by putting other elements into another crystal's structure, and relaxing or resizing it with learned potentials"}, "values": {"band_gap_eV": 1.53, "gap_type": "indirect, but nearly direct", "valence_top_at": "near k = (0.42, 0.42, 0)", "conduction_bottom_at": "M", "least_direct_gap_eV": 1.55, "least_direct_gap_at": "M", "band_gap_with_spin_orbit_eV": 1.51}, "measured": ["Measured on CdAs2 (I4122): band gap 1.0 eV (298 K).", "Measured on CdAs2 (I4122): band gap 1.0 eV (approximate value, crystalline)."], "ground_state": {"method": "r²SCAN+rVV10", "program": "dft", "energy_above_hull_meV_per_atom": 22, "band_gap_eV": 1.12, "magnetic_order": "none"}, "notes_on_the_results": {"notes": ["At their nearest, the two edges' k-points lie 0.13 Å⁻¹ apart.", "The gap with spin–orbit coupling is HSE06's, less the 0.02 eV that the coupling takes from the gap in r²SCAN on this structure.", "The remaining notes are on the crystal's structure and ground state.", "The crystal lies 22 meV per atom above another structure of this formula, one from the Materials Project in space group I4_122."]}, "run_times": {"this_property": ["HSE06 single point with band energies (24 atoms, 36 k-points, bands at 6 k-points): 78 s on 32 vCPUs (AMD EPYC).", "r²SCAN single point, 2 runs (24 atoms): 13 s (16 k-points) and 39 s (64 k-points) on 4 vCPUs (AMD EPYC).", "r²SCAN single point with band energies, 2 runs (24 atoms, 16 k-points): 26 s (bands at 14 k-points) and 42 s (bands at 39 k-points) on 16 vCPUs (AMD EPYC).", "r²SCAN+SOC single point with band energies (24 atoms, 16 k-points, with a search for the band edges over many further k-points): 3.2 min on 16 vCPUs (AMD EPYC).", "Together these used 1.9 vCPU-hours.", "Of these, the runs added for a study of the band edges with spin–orbit coupling (methods run: r²SCAN, r²SCAN+SOC) used 73 vCPU-minutes.", "A calculation may also rest on runs that weren't added for it."]}}